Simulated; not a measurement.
{"formula": "DyPtSb", "space_group": "F-43m", "property": "elastic stiffness", "method": {"name": "r²SCAN, from the stresses under strains of about 1% with the atoms relaxed, at 0 K", "program": "our DFT code", "known_error": "In our tests of r²SCAN on semiconductors and insulators without moments, the bulk modulus was typically 6% from the measured one (167 crystals), and the shear modulus 4%, mostly too high (57)."}, "notes": ["The constants are the independent ones, in Voigt's notation.", "The first three moduli are a polycrystal's, as Hill's means of Reuss's and Voigt's bounds, and they give the sound speeds and the Debye temperature. The hydrostatic bulk modulus is a single crystal's, in the limit of zero pressure. The minimum conductivity is Cahill's estimate of what vibrations alone would carry in the same solid fully disordered, at high temperature, and isn't the crystal's.", "An elastically stable crystal can still have unstable vibrations.", "With 4f held in the core, any softening from those electrons' order or their response to a strain is left out. In our tests on 19 such crystals of trivalent lanthanides, eight of them elements, the bulk modulus was typically 4% from the measured one.", "The values leave out spin–orbit coupling.", "The remaining notes are on the crystal's structure and ground state.", "Dy is calculated as trivalent, with its 4f electrons held in the core, so their moment and levels are left out. Its PAW file is pslibrary's, regenerated with an added f projector that was set by agreement with VASP.", "The ground state's band edges weren't searched for again with spin–orbit coupling, so its gap with that may be too wide. The ground state's two gaps alone don't show whether spin–orbit coupling has inverted the bands.", "With spin–orbit coupling a gap in r²SCAN is usually too narrow, unless the bands are inverted, so it needn't be nearer the real one than the gap without.", "The ground state's values with spin–orbit coupling are our DFT code's without it, plus the changes that VASP finds in r²SCAN, since our DFT code can't add it with our PAW files that hold 4f electrons in the core."], "caution": "The crystal's structure or ground state is in some doubt; see the notes after the results.", "values": {"bulk_modulus_GPa": 110, "shear_modulus_GPa": 54.0, "young_modulus_GPa": 139, "poisson_ratio": 0.29, "elastically_stable": true, "elastic_constants_GPa": {"C11": 181, "C12": 74.9, "C44": 54.7}, "density_g_per_cm3": 11.2, "hydrostatic_bulk_modulus_GPa": 110, "bulk_modulus_bounds_GPa": [110, 110], "shear_modulus_bounds_GPa": [54.0, 54.0], "universal_anisotropy_index": 0.0, "bulk_over_shear_modulus": 2.04, "young_moduli_along_x_y_z_GPa": [137, 137, 137], "linear_compressibilities_along_x_y_z_per_TPa": [3.02, 3.02, 3.02], "longitudinal_sound_speed_km_per_s": 4.03, "transverse_sound_speed_km_per_s": 2.19, "mean_sound_speed_km_per_s": 2.45, "debye_temperature_K": 254, "minimum_lattice_thermal_conductivity_W_per_m_K": 0.57}, "structure": {"cell": {"a": 6.568}, "sites": [["Dy", "4a", 0, 0, 0], ["Pt", "4c", 0.25, 0.25, 0.25], ["Sb", "4b", 0.5, 0.5, 0.5]], "relaxed_in": "r²SCAN", "starting_structure": "a calculated one from the Materials Project"}, "ground_state": {"method": "r²SCAN", "program": "our DFT code", "energy_above_hull_meV_per_atom": 0, "magnetic_order_without_4f_moments": "none"}, "notes_on_the_results": {"notes": ["The remaining notes are on the crystal's structure and ground state.", "Without spin–orbit coupling, a narrow gap in r²SCAN of a compound of Sb, Te, Hg or Tl can be too wide as well as too narrow."]}, "run_times": {"this_property": ["Our DFT code, r²SCAN relaxation in a fixed cell for the elastic constants, 2 runs (3 atoms, 16×16×16 k-mesh, 5 steps): 59 to 71 s each on 16 vCPUs (AMD EPYC)."]}}